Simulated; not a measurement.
{"formula": "MoI3", "space_group": "P6_3/mcm", "property": "electric field gradients and quadrupole couplings", "method": {"name": "r²SCAN+U+rVV10 (U = 2.7 eV on Mo)", "program": "dft", "known_error": "In our tests on 74 crystals, none a known magnet or with a U, 83 quadrupole couplings lay typically 10% from the measured ones, but small ones can be far off, and in four salts with nearly degenerate d orbitals Fe's Mössbauer splittings were mostly 1.6 to 3 times too large."}, "notes": ["The gradients are for atoms at rest. Vzz is the tensor's principal value of largest size. A coupling is the size of eQVzz/h, for the isotope's tabulated quadrupole moment Q (Stone, IAEA, INDC(NDS)-0833, 2021).", "Spin–orbit coupling is left out, which can move the gradients at and beside I. In our tests it moved some heavy elements' by next to nothing, and Bi's in Bi₂Se₃ by over half.", "The gradients are those of the magnetic state, whose order, uneven filling of the orbitals or slight distortion can give a site a gradient or an asymmetry that the structure's symmetry forbids. Where it makes a site's atoms differ, the largest is given. An NQR line leaves out the hyperfine field of that order, which would split it.", "The remaining notes are on the crystal's structure and ground state.", "r²SCAN+U+rVV10 can choose the wrong magnetic order, or give one to a crystal that really has none."], "caution": "The crystal's structure or ground state is in some doubt; see the notes after the results.", "structure": {"cell": {"a": 7.135, "c": 6.811}, "sites": [["Mo", "2b", 0, 0, 0], ["I", "6g", 0.3168, 0, 0.25]], "relaxed_in": "r²SCAN+U+rVV10 (U = 2.7 eV on Mo)", "starting_structure": "a calculated one from the Open Quantum Materials Database"}, "values": {"sites": {"Mo": {"Vzz_1e21_V_per_m2": -0.57, "asymmetry": 0.01, "isotope": "95Mo", "quadrupole_coupling_size_MHz": 0.301, "highest_NQR_line_MHz": 0.09}, "I": {"Vzz_1e21_V_per_m2": -43.3, "asymmetry": 0.27, "Vzz_axis": "at right angles to c", "isotope": "127I", "quadrupole_coupling_size_MHz": 721, "highest_NQR_line_MHz": 213}}}, "ground_state": {"method": "r²SCAN+U+rVV10", "program": "dft", "energy_above_hull_meV_per_atom": 26, "magnetic_order": "antiferromagnetic"}, "notes_on_the_results": {"notes": ["By Löwdin's projections, I's p orbital along the axis of Vzz holds 1.93 electrons, and the two across it 1.65 each on average. These counts move charge from anions to cations, so they compare only between sites with like neighbours, and to about 0.03 electron. In our tests such counts followed large changes of a gradient, but not always those of about 10%.", "The remaining notes are on the crystal's structure and ground state.", "The crystal's relaxation began in space group Pmmn with 16 atoms in the primitive cell, and ended within 0.03 Å of the higher symmetry of space group P6_3/mcm.", "The crystal lies 26 meV per atom above another structure of this formula, one built by analogy with a form of CrI₃, in space group P3_112.", "A U works against bonds between atoms of Mo or W, and favours moments in their place. In this crystal, atoms of Mo or W have moments, and their polyhedra share edges or faces. Not all such neighbours really bond. But if these do, their moments, their couplings and the gap may be false, and a form with shorter bonds may be more stable.", "The gap in r²SCAN+U+rVV10 may be too narrow, but a U on Mo or W can also open a gap in a crystal that is really a metal."]}, "run_times": {"this_property": ["r²SCAN+U+rVV10 single point with electric field gradients (16 atoms, 64 k-points, spin-polarised): 28 s on 16 vCPUs (AMD EPYC).", "r²SCAN+U+rVV10 single point (16 atoms, 64 k-points, spin-polarised): 1.7 min on 16 vCPUs (Intel Xeon).", "Together these used 34 vCPU-minutes."]}}